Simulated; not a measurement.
{"formula": "NaAg2YF6", "space_group": "C2/m", "property": "effective masses", "method": {"name": "r²SCAN without spin–orbit coupling or phonons, as the bare bands' conductivity masses, averaged over each edge's carriers at 300 K", "program": "The DFT code and BoltzTraP2 26.3.1", "known_error": "We have no test on bands as narrow as its holes', whose masses depend strongly on the functional, and whose real carriers often hop as small polarons, while in our tests the electrons' masses of 12 semiconductors were 8% off HSE06's."}, "notes": ["A carrier's mass is the harmonic mean over directions.", "The distance to the next band is the least at one k-point, among the states within 0.1 eV of the edge.", "Coordinates of k are in the reciprocal axes of the conventional cell.", "The remaining notes are on the crystal's structure and ground state.", "r²SCAN puts Cu's and Ag's filled d levels too high, so such a compound's gap is typically 1 to 2 eV too narrow, and can close."], "structure": {"cell": {"a": 10.222, "b": 6.036, "c": 5.925, "beta": 125.19}, "sites": [["Na", "2a", 0, 0, 0], ["Ag", "4i", 0.2466, 0, 0.7711], ["Y", "2d", 0, 0.5, 0.5], ["F", "4i", 0.2583, 0, 0.3984], ["F", "8j", 0.0748, 0.2524, 0.8184]], "relaxed_in": "r²SCAN", "starting_structure": "a calculated one from the Alexandria database"}, "values": {"electron_mass_mₑ": 0.58, "electron_masses_by_direction_mₑ": {"at 4° from c": 0.53, "along b": 0.58, "at 4° from the normal to the bc plane": 0.63}, "electron_density_of_states_mass_mₑ": 0.57, "effective_density_of_conduction_states_at_300_K_per_cm3": 1.1e+19, "conduction_bottom_at": "Γ", "distance_to_the_next_conduction_band_eV": 3.32, "hole_mass_mₑ": 11, "hole_masses_by_direction_mₑ": {"along b": 6.3, "at 5° from [10−1]": 13, "at 24° from the normal to the ab plane": 37}, "hole_density_of_states_mass_mₑ": 12, "effective_density_of_valence_states_at_300_K_per_cm3": 1e+21, "valence_top_at": "zone-boundary point k = (1, 0, 0)", "distance_to_the_next_valence_band_eV": 0.0}, "ground_state": {"method": "r²SCAN", "program": "dft", "energy_above_hull_meV_per_atom": 79, "magnetic_order": "none"}, "notes_on_the_results": {"notes": ["The remaining notes are on the crystal's structure and ground state.", "The crystal's relaxation began in space group P-1 with 10 atoms in the primitive cell, and ended within 0.03 Å of the higher symmetry of space group C2/m."]}, "run_times": {"this_property": ["r²SCAN single point with band energies, 5 runs (10 atoms, 4×4×4 k-mesh): from 6 s (bands at 298 k-points) to 28 s (bands at 320 k-points) on 16 vCPUs, summing to 62 s.", "BoltzTraP2, band interpolation and Boltzmann transport (10 atoms, 9 bands, 692 irreducible k-points): 14 s on 4 vCPUs (AMD EPYC).", "Together these used 17 vCPU-minutes."]}}